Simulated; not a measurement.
{"formula": "SrCuAlS3", "space_group": "P2_1/m", "property": "relaxed structure and formation energy", "method": {"name": "r²SCAN", "program": "dft", "known_error": "On compounds other than oxides and halides in our tests, it missed measured formation enthalpies by 0.06 eV per atom and volumes by 1.6% on average. Its competing phases and elements may have used any of our builds. Put on one zero, their energies agreed within 0.13 meV per atom in nine of ten, but about one magnetic run in fifty ended in another state."}, "notes": ["A learned potential took the relaxation's first steps, and DFT finished it. No distortion of lower symmetry was looked for, except any that an order of spins or orbitals brings, so the crystal may be unstable against one.", "The hull is built from a list of measured and predicted phases of these elements, in the same method. Most of those were relaxed by a learned potential and then loosely by DFT, which in a few left the potential's cell as it was.", "In our tests the cohesive energies of 22 transition metals missed by 0.4 eV per atom on average, and a compound carries its elements' errors in proportion.", "A label such as S1 counts that element's sites, in the structure's order.", "Our list of phases has no other structure of this formula, so none was compared.", "r²SCAN puts Cu's and Ag's filled d levels too high, so such a compound's gap is typically 0.6 to 1.1 eV too narrow, and can close."], "structure": {"cell": {"a": 7.713, "b": 3.749, "c": 8.392, "beta": 106.39}, "sites": [["Sr", "2e", 0.2043, 0.25, 0.2541], ["Cu", "2e", 0.0737, 0.25, 0.5855], ["Al", "2e", 0.6684, 0.25, 0.15], ["S", "2e", 0.1222, 0.25, 0.8682], ["S", "2e", 0.5486, 0.25, 0.8559], ["S", "2e", 0.7555, 0.25, 0.45]], "relaxed_in": "r²SCAN", "before_relaxation": {"source": "a calculated one from the Open Quantum Materials Database", "space_group": "P2_1/m", "cell": {"a": 7.735, "b": 3.763, "c": 8.407, "beta": 106.26}, "sites": [["Sr", "2e", 0.202, 0.25, 0.2529], ["Cu", "2e", 0.0762, 0.25, 0.586], ["Al", "2e", 0.6674, 0.25, 0.1505], ["S", "2e", 0.1239, 0.25, 0.8691], ["S", "2e", 0.5493, 0.25, 0.8559], ["S", "2e", 0.7544, 0.25, 0.4512]]}}, "values": {"formation_energy_eV_per_atom": -1.365, "energy_above_hull_meV_per_atom": 103, "cohesive_energy_eV_per_atom": 4.39, "band_gap_eV": 1.49, "gap_is_direct": true, "least_direct_gap_eV": 1.49, "density_g_per_cm3": 3.91, "volume_Å3_per_atom": 19.4, "magnetic_order": "none", "dimensions_of_bonding": 3, "is_polar": false, "nearest_neighbours_Å": {"Cu–S": 2.3, "Al–S": 2.38, "Sr–S": 3.0}, "neighbours": {"Sr": "7 S at 3.00 to 3.12 Å", "Cu": "4 S (1 at 2.30, 2 at 2.36 and 1 at 2.40 Å) and 2 Cu at 2.44 Å [CuS₄ tetrahedron, angles 101 to 118°]", "Al": "6 S at 2.38 to 2.51 Å [AlS₆ octahedron, angles 83 to 97°]", "S1": "1 Cu at 2.30 Å, 2 Al at 2.51 Å and 3 Sr (2 at 3.07 and 1 at 3.12 Å)", "S2": "3 Al (1 at 2.38 and 2 at 2.50 Å) and 2 Sr at 3.00 Å", "S3": "3 Cu (2 at 2.36 and 1 at 2.40 Å), 1 Al at 2.42 Å and 2 Sr at 3.06 Å"}, "shortest_distances_of_other_pairs_Å": {"Cu–Al": 3.15, "Sr–Cu": 3.21, "Al–Al": 3.59, "Sr–Sr": 3.75, "Sr–Al": 3.92}, "lowest_mixture_of_other_formulas": [{"formula": "CuAlS2", "space_group": "I-42d", "share_of_atoms": 0.667, "formation_energy_eV_per_atom": -0.971, "structure_is_from": "the Materials Project"}, {"formula": "SrS", "space_group": "Fm-3m", "share_of_atoms": 0.333, "formation_energy_eV_per_atom": -2.464, "structure_is_from": "the Materials Project"}], "energy_above_that_mixture_meV_per_atom": 103}, "notes_on_the_results": {"notes": ["Through its 7 S, Sr shares faces with 2 Sr, edges with 2 Sr, 3 Cu and 4 Al, and corners with 3 Cu and 6 Al. Through its 4 S, Cu shares edges with 3 Sr, 2 Cu and 2 Al, and corners with 3 Sr, 2 Cu (Cu–S–Cu 105°) and 1 Al. Through its 6 S, Al shares edges with 4 Sr, 2 Cu and 4 Al, and corners with 6 Sr and 1 Cu.", "The formation energy is relative to fcc Sr (ferromagnetic in r²SCAN, unlike the real metal; the moments lower that metal by about 8 meV per Sr atom), fcc Cu, fcc Al and orthorhombic S₈.", "No moments survive from a start with parallel spins.", "The band gap is direct, at Γ."]}, "run_times": {"relaxation_and_ground_state": ["The learned potential PET-MAD, first guess at the structure, which DFT may not use (12 atoms): 10 s on 4 vCPUs (AMD EPYC).", "r²SCAN single point, 2 runs (12 atoms): 11 s (36 k-points, spin-polarised) and 17 s (168 k-points) on 4 vCPUs (AMD EPYC).", "r²SCAN relaxation (12 atoms, 36 k-points, 6 steps): 15 s on 4 vCPUs (AMD EPYC).", "r²SCAN single point with band energies (12 atoms, 36 k-points, bands at 108 k-points): 9 s on 16 vCPUs (AMD EPYC).", "r²SCAN single point with band energies (12 atoms, 36 k-points, bands at 10 k-points): 10 s on 4 vCPUs (AMD EPYC).", "Together these used 6.6 vCPU-minutes."]}}